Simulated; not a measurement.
{"formula": "Si3N4", "space_group": "P31c", "property": "point defect", "of": {"defect": "Mn on Si's site", "site": ["Si", "6c", 0.082, 0.5125, 0]}, "method": {"name": "DD-RSH-CAM supercell at one k-point, with the atoms relaxed from where r²SCAN left them after a search in PBEsol, and corrected for its size, with r²SCAN's changes of energy in a larger supercell of 168 atoms", "program": "VASP 6.6.1, with our DFT code for the band gap and the permittivities, and pydefect 0.10.1 for the correction", "known_error": "Only four levels of V to Ni in semiconductors were checked, which were 0.5 eV from measured ones on average and up to 1.2; those tests had no larger supercell and no relaxation in the hybrid. This method failed a later check on 3d metals on a host atom's site, though it would have passed without the cases in Ge. It missed 4 of 13 measured levels, and we allowed at most a fifth. With each missed one put at a band edge, it was off by 27% of the gap on average, and a guess of mid-gap by 28%. That leaves out 32 more, which it hadn't settled or hadn't been run for. Of the 8 in hosts other than Ge it missed 1, and was off by 19%, against that guess's 23%."}, "notes": ["Where Mn has a partly filled d or f shell, its levels are less sure, since its starting structures and spins come from semilocal functionals, and a hybrid too can misplace such a shell.", "Only the nearest neighbours are listed, so longer bonds may be left out. An element's sites are numbered in the order in which the structure lists them.", "The remaining notes are on the crystal's structure and ground state.", "The gap in r²SCAN is typically 20 to 30% too narrow, by our tests."], "caution": "Some of these results are doubtful; see the notes after them.", "structure": {"cell": {"a": 7.752, "c": 5.62}, "sites": [["Si", "6c", 0.082, 0.5125, 0], ["Si", "6c", 0.0863, 0.8329, 0.2921], ["N", "2a", 0, 0, 0.2927], ["N", "2b", "1/3", "2/3", 0.9444], ["N", "6c", 0.0034, 0.6852, 0.0386], ["N", "6c", 0.0455, 0.3902, 0.2727]], "relaxed_in": "r²SCAN", "starting_structure": "a calculated one from the Materials Project"}, "values": {"host_band_gap_eV": 7.29, "stable_charges": null, "transition_levels": [{"charges": "+3/+1", "above_valence_band_eV": null, "below_conduction_band_eV": null}, {"charges": "+1/0", "above_valence_band_eV": null, "below_conduction_band_eV": null}, {"charges": "0/-1", "above_valence_band_eV": null, "below_conduction_band_eV": null}, {"charges": "-1/-2", "above_valence_band_eV": null, "below_conduction_band_eV": null}]}, "ground_state": {"method": "r²SCAN", "program": "our DFT code", "energy_above_hull_meV_per_atom": 0, "magnetic_order": "none"}, "notes_on_the_results": {"notes": ["Charges from +3 to −3 were calculated, in a supercell of 84 atoms whose images lie 9.6 Å apart. There, at one mean-value k-point, away from Γ, VASP relaxed 104 defect structures with PBEsol, and then, with r²SCAN, the best at each charge that the defect held. A relaxation stops, often at its first step in the second functional, once it is predicted to gain under 4 meV more in the first or 8 meV in the second, and that gain is counted. One that runs out of steps may have up to 50 meV left. The size correction (after Kumagai and Oba) uses a static permittivity of 7.6 to 7.8 by axis. Each of two sites of Si had its own search through the charges. The numbers here are for the site Si1, on which the defect costs least in r²SCAN, to within 0.05 eV, at a charge of 0.", "VASP then relaxed the perfect cell and seven of the defect's structures in DD-RSH-CAM, on the same lattice. The perfect cell's atoms moved by up to 0.02 Å, which gained 0.03 eV, and the defect's structures were given the same moves beforehand. The valence-band top is the perfect cell's highest level, moved by r²SCAN's step from its k-point to the true top. The gap of 7.29 eV is DD-RSH-CAM's by our DFT code on r²SCAN's structure, plus the 0.02 eV by which relaxing widened it at the cell's k-point. DD-RSH-CAM's share of exact exchange falls from 100% at short range to 25% at long range, which is the inverse of the crystal's electronic permittivity, and is half way between at 0.3 Å.", "With r²SCAN, VASP also relaxed the states that are stable or nearly so in a larger supercell, of 168 atoms whose images lie 13.4 Å apart, and corrected them likewise. That changed their energies by −0.01 eV at +1, −0.01 eV at 0, −0.03 eV at −1 and −0.06 eV at −2. DD-RSH-CAM wasn't run in that cell, and its energies at those charges are given the same changes.", "As the Fermi level rises through the gap, the defect's charge seems to go from +3 to +1, then 0, then −1, then −2. (+3/+1) isn't settled: at a charge of +2, a further electron may well be held like the one before it, but this method can't show by how much. Whatever that state's energy, the charges +3 and +1 cross 0.09 eV above the valence-band top and 7.21 eV below the conduction-band bottom. The charge of +1 may not be stable at all, since the state at a charge of +2 may lie lower. (+1/0) isn't settled, and came out 0.76 eV above the valence-band top and 6.54 eV below the conduction-band bottom. (0/−1) isn't settled, and came out 1.69 eV above the valence-band top and 5.60 eV below the conduction-band bottom. (−1/−2) isn't settled, and came out 3.43 eV above the valence-band top and 3.87 eV below the conduction-band bottom.", "Counting from the valence-band top, the study from r²SCAN's energies, in HSE06's gap of 6.1 eV, has (+1/0) at 1.41 eV; (0/−1) at 2.39 eV; (−1/−2) at 3.70 eV. That puts (+1/0) 4.73 eV, (0/−1) 3.75 eV and (−1/−2) 2.44 eV below HSE06's conduction-band bottom.", "At a charge of +3, with four unpaired electrons and 54% of the atoms' spin on one Mn, it has 4 N at 1.82 to 1.89 Å, where Si had 4 N at 1.74 Å. At a charge of +1, with two unpaired electrons and 71% of the atoms' spin on one Mn, it has 4 N at 1.82 to 1.88 Å, where Si had 4 N at 1.74 Å. At a charge of 0, with three unpaired electrons and 85% of the atoms' spin on one Mn, it has 4 N at 1.80 to 1.90 Å, where Si had 4 N at 1.74 Å. At a charge of −1, with four unpaired electrons and 94% of the atoms' spin on one Mn, it has 4 N at 1.86 to 2.00 Å, where Si had 4 N at 1.74 Å. At a charge of −2, with five unpaired electrons and 98% of the atoms' spin on one Mn, it has 4 N at 1.98 to 2.03 Å, where Si had 4 N at 1.74 Å.", "The defect's own relaxation in DD-RSH-CAM gained 0.71 eV at +3, 0.10 eV at +1, 0.03 eV at 0, 0.03 eV at −1, 0.03 eV at −2 and 0.10 eV at −3.", "The following capture's numbers are only for information, and aren't settled, since its level isn't. At a charge of −1 the defect can capture an electron from the conduction-band bottom, which frees 3.87 eV. The atoms then move, by 1.4 amu^½ Å in mass-weighted distance, and give 0.90 eV to phonons, so the emission peaks at 2.97 eV. Of that relaxation, 0.24 eV is the correction for the cell's size, mostly for the ions' polarisation beyond it. The motion and its forces are only those within the cell. By the forces that set off that motion, the phonons' mean energy is 104 meV, and so the Huang–Rhys factor is 8.6. That makes the band 0.72 eV wide at half its height in the cold, and 0.73 eV at 300 K. The two states' parabolas cross 2.4 eV up, which is the classical barrier to capture without light. Any error in DD-RSH-CAM's gap passes into these energies.", "The levels on the other site are only for information, and are from r²SCAN's energies in the first supercell, counted from HSE06's valence-band top. On Si2 it costs 0.23 eV more in mid-gap, and has (+1/0) at 1.38 eV; (0/−1) at 2.30 eV; (−1/−2) at 3.39 eV.", "Another form of this crystal is 3 meV per atom lower, so this one may be unstable to a distortion that this supercell can't hold.", "The functionals r²SCAN and HSE06 agree that this defect can turn positive (a donor level) or negative (an acceptor level), and that it is stable at a charge of +1, 0, −1 and −2. A level counts here however deep it is, and needn't dope the crystal. Further charges may be stable in each. The defect has no settled list of charges in DD-RSH-CAM. Of the levels that can be compared, (+1/0) differs most: r²SCAN and HSE06 put it 23% and 13% of the way up their gaps, and differ by 10% of the gap. Levels that aren't settled in DD-RSH-CAM are left out of this comparison, and the functionals may differ more on those. These results aren't independent: each hybrid starts from r²SCAN's structures and spins and tries no other charge, and r²SCAN takes HSE06's band edges.", "Across a series of dopants on Si's site in this crystal, r²SCAN, HSE06 and DD-RSH-CAM mostly agree on the trend of the levels that all three give as values. Among 11 dopants, 38 pairs of those levels have the same charges and lie at least 5% of the gap apart in some functional, and all three put 37 of these pairs in the same order. That leaves out any level that one of them doesn't settle, on which they may agree less. On whether a dopant can turn positive, negative, both or neither anywhere in the gap, they agree for 6 of the 7 whose stable charges all three give."]}, "run_times": {"this_property": ["Our DFT code, r²SCAN DFPT permittivity and Born charges with their ground state (28 atoms, 36 k-points, further k-points of its own for the field's response): 18 s on 16 vCPUs (AMD EPYC).", "Our DFT code, RPA@r²SCAN dielectric matrix at one q-point with its ground state (28 atoms, 2 k-points, 1,220 empty bands, 150 eV screening cutoff): 26 s on 16 vCPUs (AMD EPYC).", "Our DFT code, DD-RSH-CAM single point (28 atoms, 24 k-points): 44 s on 16 vCPUs (AMD EPYC).", "Our DFT code, DD-RSH-CAM's screened stand-in single point with band energies (28 atoms, 24 k-points, bands at 1 k-point): 56 s on 16 vCPUs (AMD EPYC).", "Our DFT code, r²SCAN single point (28 atoms, 36 k-points): 8 s on 4 vCPUs (AMD EPYC).", "Our DFT code, HSE06 single point with band energies (28 atoms, 24 k-points, bands at 1 k-point): 51 s on 16 vCPUs (AMD EPYC).", "Our DFT code, r²SCAN single point with band energies (28 atoms, 80 k-points, bands at 4 k-points): 10 s on 4 vCPUs (AMD EPYC).", "Our DFT code, r²SCAN DFPT Γ-point phonons, permittivity and Born charges with their ground state (28 atoms, 36 k-points, further k-points of its own for the field's response): 52 s on 16 vCPUs (AMD EPYC).", "pydefect, finite-size charge corrections, 120 runs: 2 to 4 s each on 4 vCPUs, summing to 4.2 min.", "Its runs, timed or not, include those on the perfect crystal, and the semilocal search for the defect's structures."]}}